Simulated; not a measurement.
{"formula": "La2Ni2In", "space_group": "P4/mbm", "property": "optical response and colour of a metal", "method": {"name": "r²SCAN", "program": "dft", "known_error": "In our tests on 21 metals, its reflectance near 633 nm missed the measured one by 4 percentage points in the median, but by 19 to 28 in copper, TiN and AuAl₂, and in an earlier test by 38 in VN."}, "notes": ["The spectrum is that of independent particles, without local fields or spin–orbit coupling. The free electrons' damping isn't calculated, but taken as 0.1 eV. The transitions between bands are smeared by 0.1 eV, and their lifetimes, which would smooth peaks and dips, are left out.", "A reflectance is a flat surface's at normal incidence, and the colour is that of its mirror reflection in daylight. They and ε are means over polarisations. The film is free-standing and has that mean ε, and the sunlight is AM1.5G. The sphere is far smaller than the wavelength, and a value for a range is a mean over photon energy.", "r²SCAN misplaces the f levels of La, so the transitions from or to them are unreliable.", "The lowest plasmon is taken as the first energy at which ε₁ rises through zero with an ε₂ under 2, or under 5 if that zero is sharp. The strongest peak of energy loss can lie far higher. Over 8 eV ε₁ often grazes zero, so the plasmon can be many eV wide, and another zero could have counted. Its energy hasn't been tested against measurement.", "The remaining notes are on the crystal's structure and ground state.", "A real form can lie above another if it is made at high pressure or temperature. DFT can also misrank two forms, as r²SCAN puts rutile above anatase, and hcp Co above bcc."], "values": {"unscreened_plasma_energy_of_free_electrons_eV": 3.61, "least_unscreened_plasma_energy_over_polarisations_eV": 3.34, "polarisation_of_plasmon_and_onset": "along c", "lowest_plasmon_eV": 12.28, "interband_onset_eV": null, "reflectance_percent": {"450 nm": 56, "550 nm": 57, "633 nm": 57, "650 nm": 58}, "permittivity_at_633_nm": {"ε1": -2.7, "ε2": 19}, "interband_ε2": {"0.5 eV": 84, "0.75 eV": 55, "1 eV": 32, "1.25 eV": 26, "1.5 eV": 26, "2 eV": 19, "3 eV": 12, "5 eV": 7.1}, "plasmonic_quality_−ε1/ε2_at_633_nm": 0.14, "colour_CIELAB": {"L*": 80, "a*": 0, "b*": 1, "C*": 1}, "sunlight_absorbed_by_an_opaque_piece_percent": 39, "daylight_through_a_10_nm_film_percent": 24, "width_of_hyperbolic_range_eV": 0.0, "absorption_of_a_small_sphere_in_water_um2_per_um3": {"400 to 700 nm": 17, "700 to 1350 nm": 5.3}, "mean_interband_ε2_from_800_to_2500_nm": 41}, "structure": {"cell": {"a": 7.615, "c": 3.889}, "sites": [["La", "4g", 0.178, 0.678, 0], ["Ni", "4h", 0.3835, 0.8835, 0.5], ["In", "2b", 0, 0, 0.5]], "relaxed_in": "r²SCAN", "starting_structure": "a calculated one from the Materials Project"}, "ground_state": {"method": "r²SCAN", "program": "dft", "energy_above_hull_meV_per_atom": 16, "magnetic_order": "none"}, "notes_on_the_results": {"notes": ["The free electrons' plasma energy is 3.61 eV (3.3 across c and 4.1 along c). The plasmon is given for light polarised along c, where the crystal conducts best. That polarisation's ε₁ first rises through zero at 1.17 eV, but with an ε₂ of 22 that is too damped to count as a plasmon. The lowest zero that is sharp, or has little loss, is the plasmon at 12.28 eV.", "For light polarised along c, the ε₂ of the transitions between bands is already over 1 at 0.3 eV, the lowest energy that is looked at, so no onset is given. A clear window, in which it stays under 1 just above the plasmon, is looked for only where the plasmon lies under 5 eV.", "At 633 nm, by axis, ε is −5.8 + 17i across c and 3.4 + 24i along c. Depending on the polarisation, it reflects 59% across c and 55% along c, a contrast of 4 points.", "The absorption of a small sphere of it in water has no strong, clear peak between 0.5 and 5 eV, but rises to 77 μm² per μm³ by 5 eV. The sphere's plasmon needs ε₁ near −3.5 and a small ε₂.", "From 1.18 eV to 2.11 eV, ε₁ is negative for one polarisation and positive for another. But to count as hyperbolic it has to be larger in size than ε₂ in both, and no such range is 0.05 eV wide. Within that stretch it comes nearest at 1.28 eV, where ε is −5.7 + 28i across c and 3.8 + 25i along c.", "The remaining notes are on the crystal's structure and ground state.", "The crystal lies 16 meV per atom above another structure of this formula, one built by analogy with a form of Sm₂Ni₂In, in space group Cmmm."]}, "run_times": {"this_property": ["r²SCAN single point with independent-particle optics (10 atoms, 252 k-points, 132 empty bands): 32 min on 4 vCPUs (AMD EPYC)."]}}